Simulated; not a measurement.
{"series": "N2* → 2 N* on Ru(0001)", "what_changes": "the layer that covers the face", "about": "These values are gathered from the members' own records, and the series may have further members that aren't given here. A pair of members is compared in the methods that have both. The methods disagree on it if two put it in opposite orders, each by more than any stated margin, and it's otherwise too close to tell if one is within that margin. Signs are counted likewise. A percentage is null where the mean size is within the margin. Agreement between methods doesn't show that they're right.", "quantities": [{"quantity": "the top above the free molecule, in eV", "methods_and_checks": ["Plane-wave PAW DFT. rev-vdW-DF2 made the structures and vibrations, from starts that learned potentials proposed, and r²SCAN+rVV10, optB88-vdW and RPBE are single points on those structures. optB88-vdW is close kin to rev-vdW-DF2, so their agreement shows little. RPBE has no dispersion, so it binds large fragments too weakly, to the slab and to each other. A star marks what is adsorbed. Energies are electronic, with no zero-point energy unless they say so. PET-MAD ran with D3 dispersion. A covered cell keeps its whole layer, and no barrier to getting through that is counted. Against 15 barriers of small molecules on Ru, Rh, Ir and NiAl, derived from measurements (three are those of functionals that match molecular beams, one of them RPBE), the mean absolute error was 0.41 eV (46% of the mean size) in rev-vdW-DF2, 0.50 (55%) in r²SCAN+rVV10, 0.35 (39%) in optB88-vdW and 0.16 (18%) in RPBE. On average rev-vdW-DF2 put the 7 from the gas 0.56 eV (77%) too low, the 5 splittings on the surface 0.29 eV (31%) too low and the 3 recombinations 0.28 eV (22%) too high. In rev-vdW-DF2, 29 differences between them of over 0.2 eV (0.87 on average) were 58% off, and 86% had the right sign. So rev-vdW-DF2 missed our pass mark (0.2 eV and 25%, with differences under 50% off and 85% right in sign). RPBE met it. Trends between faces are barely tested. No measured case had a halogen, a precursor or a large ligand, or was on Mo or a silicide. That check is of clean faces. Among spectators only two values were checked, water's binding among O on Ru and CO's barrier to burning among O on Rh (with 0.44 of a layer, against the measured 0.5), and the mean absolute error was 0.18 eV (20% of the mean size) in rev-vdW-DF2, 0.33 (37%) in r²SCAN+rVV10, 0.18 (21%) in optB88-vdW and 0.27 (30%) in RPBE. These are too few for a pass."], "members": [{"member": "none", "rev-vdW-DF2": 0.69, "r²SCAN+rVV10": 0.61, "optB88-vdW": 0.82, "RPBE": 1.52}, {"member": "NH*, 6 in the cell, or 5.9 a nm²", "note": "Its own record lists doubts.", "rev-vdW-DF2": 1.11, "r²SCAN+rVV10": 1.16, "optB88-vdW": 1.23, "RPBE": 1.97}, {"member": "NH*, 10 in the cell, or 9.8 a nm²", "note": "Its own record lists doubts. ", "rev-vdW-DF2": 2.01, "r²SCAN+rVV10": 1.97, "optB88-vdW": 2.15, "RPBE": 3.06}, {"member": "F*, 12 in the cell, or 11.8 a nm²", "rev-vdW-DF2": 3.04, "r²SCAN+rVV10": 2.92, "optB88-vdW": 3.19, "RPBE": 4.34}, {"member": "O*, 12 in the cell, or 11.8 a nm²", "rev-vdW-DF2": 2.81, "r²SCAN+rVV10": 2.8, "optB88-vdW": 2.94, "RPBE": 3.7}], "agreement": {"margin": 0.05, "all methods but RPBE": {"on_each_member's_sign": {"agree": 5, "disagree": 0}, "on_each_pair's_order": {"agree": 10, "disagree": 0}}, "all methods": {"on_each_member's_sign": {"agree": 5, "disagree": 0}, "on_each_pair's_order": {"agree": 10, "disagree": 0}}, "r²SCAN+rVV10 against rev-vdW-DF2": {"on_each_member's_sign": {"agree": 5, "disagree": 0}, "on_each_pair's_order": {"agree": 10, "disagree": 0}, "mean_difference": -0.04, "mean_absolute_difference_as_percent_of_the_mean_size": 3.1, "mean_absolute_difference_in_changes_between_members_as_percent_of_their_mean_size": 6.4}, "optB88-vdW against rev-vdW-DF2": {"on_each_member's_sign": {"agree": 5, "disagree": 0}, "on_each_pair's_order": {"agree": 10, "disagree": 0}, "mean_difference": 0.134, "mean_absolute_difference_as_percent_of_the_mean_size": 6.9, "mean_absolute_difference_in_changes_between_members_as_percent_of_their_mean_size": 1.1}, "RPBE against rev-vdW-DF2": {"on_each_member's_sign": {"agree": 5, "disagree": 0}, "on_each_pair's_order": {"agree": 10, "disagree": 0}, "mean_difference": 0.986, "mean_absolute_difference_as_percent_of_the_mean_size": 51.0, "mean_absolute_difference_in_changes_between_members_as_percent_of_their_mean_size": 17.7}}}]}